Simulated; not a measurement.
{"formula": "Tl2Ba2Ca3Cu4O12", "space_group": "I4/mmm", "property": "electric field gradients and quadrupole couplings", "method": {"name": "r²SCAN+U (U = 3 eV on Cu)", "program": "dft", "known_error": "In our tests on 74 crystals, none a known magnet or with a U, 83 quadrupole couplings lay typically 10% from the measured ones, but small ones can be far off, and in four salts with nearly degenerate d orbitals Fe's Mössbauer splittings were mostly 1.6 to 3 times too large."}, "notes": ["The gradients are for atoms at rest. Vzz is the tensor's principal value of largest size. A coupling is the size of eQVzz/h, for the isotope's tabulated quadrupole moment Q (Stone, IAEA, INDC(NDS)-0833, 2021). A site's number counts its element's sites in the structure's order.", "Spin–orbit coupling is left out, which can move the gradients at and beside Tl. In our tests it moved some heavy elements' by next to nothing, and Bi's in Bi₂Se₃ by over half.", "We haven't compared a gradient at Tl with measurement, so the known error doesn't cover it.", "The gradients are those of the magnetic state, whose order, uneven filling of the orbitals or slight distortion can give a site a gradient or an asymmetry that the structure's symmetry forbids. Where it makes a site's atoms differ, the largest is given. An NQR line leaves out the hyperfine field of that order, which would split it.", "The remaining notes are on the crystal's structure and ground state.", "In our tests on ten oxides and oxychlorides of divalent Cu, the gap in r²SCAN with a U missed measured ones by 0.4 eV on average, and was from 1.0 too narrow to 0.4 too wide.", "r²SCAN+U can choose the wrong magnetic order, or give one to a crystal that really has none.", "Where Cu is beyond divalent, the gap and the moments can be false: r²SCAN with a U gave both to LaCuO₃, whose films are paramagnetic metals (Wang et al., arXiv:2504.07369, 2025)."], "caution": "The crystal's structure or ground state is in some doubt; see the notes after the results.", "values": {"sites": {"Tl": {"Vzz_1e21_V_per_m2": -73.2, "asymmetry": 0.0}, "Ba": {"Vzz_1e21_V_per_m2": -0.97, "asymmetry": 0.0, "isotope": "137Ba", "quadrupole_coupling_size_MHz": 5.54, "highest_NQR_line_MHz": 2.77}, "Ca1": {"Vzz_1e21_V_per_m2": -1.03, "asymmetry": 0.0, "isotope": "43Ca", "quadrupole_coupling_size_MHz": 1.02, "highest_NQR_line_MHz": 0.218}, "Ca2": {"Vzz_1e21_V_per_m2": -1.14, "asymmetry": 0.0, "isotope": "43Ca", "quadrupole_coupling_size_MHz": 1.13, "highest_NQR_line_MHz": 0.241}, "Cu1": {"Vzz_1e21_V_per_m2": -3.19, "asymmetry": 0.0, "Vzz_axis": "along c", "isotope": "63Cu", "quadrupole_coupling_size_MHz": 17.0, "highest_NQR_line_MHz": 8.48}, "Cu2": {"Vzz_1e21_V_per_m2": -2.8, "asymmetry": 0.0, "Vzz_axis": "along c", "isotope": "63Cu", "quadrupole_coupling_size_MHz": 14.9, "highest_NQR_line_MHz": 7.44}, "O1": {"Vzz_1e21_V_per_m2": 11.1, "asymmetry": 0.0, "isotope": "17O", "quadrupole_coupling_size_MHz": 6.85, "highest_NQR_line_MHz": 2.05}, "O2": {"Vzz_1e21_V_per_m2": 17.2, "asymmetry": 0.0, "isotope": "17O", "quadrupole_coupling_size_MHz": 10.7, "highest_NQR_line_MHz": 3.2}, "O3": {"Vzz_1e21_V_per_m2": 11.4, "asymmetry": 0.38, "isotope": "17O", "quadrupole_coupling_size_MHz": 7.04, "highest_NQR_line_MHz": 2.06}, "O4": {"Vzz_1e21_V_per_m2": 11.2, "asymmetry": 0.46, "isotope": "17O", "quadrupole_coupling_size_MHz": 6.93, "highest_NQR_line_MHz": 2.0}}}, "structure": {"cell": {"a": 3.856, "c": 42.556}, "sites": [["Tl", "4e", 0, 0, 0.2766], ["Ba", "4e", 0, 0, 0.1556], ["Ca", "2a", 0, 0, 0], ["Ca", "4e", 0, 0, 0.0742], ["Cu", "4e", 0, 0, 0.3905], ["Cu", "4e", 0, 0, 0.4629], ["O", "4e", 0, 0, 0.2287], ["O", "4e", 0, 0, 0.3232], ["O", "8g", 0, 0.5, 0.037], ["O", "8g", 0, 0.5, 0.1106]], "relaxed_in": "r²SCAN+U (U = 3 eV on Cu)", "starting_structure": "a calculated one from the Materials Project"}, "ground_state": {"method": "r²SCAN+U", "program": "dft", "energy_above_hull_meV_per_atom": 5, "magnetic_order": "antiferromagnetic"}, "notes_on_the_results": {"notes": ["By Löwdin's projections, Cu1's d orbitals hold 9.34 electrons, and dxy + dx²−y² − (dxz + dyz)/2 − dz² is −0.51, with z along the axis of Vzz; Cu2's d orbitals hold 9.34 electrons, and dxy + dx²−y² − (dxz + dyz)/2 − dz² is −0.50, with z along the axis of Vzz. These counts move charge from anions to cations, so they compare only between sites with like neighbours, and to about 0.03 electron. A positive imbalance makes Vzz more positive, but uneven p orbitals, which aren't counted, often outweigh it.", "The remaining notes are on the crystal's structure and ground state.", "The electrons with a U may settle in several states, and this is the lowest that a search found in this cell.", "The ground state's band edges weren't searched for again with spin–orbit coupling, so its gap with that may be too wide."]}, "run_times": {"this_property": ["r²SCAN+U single point with electric field gradients (46 atoms, 77 k-points, spin-polarised): 72 s on 16 vCPUs (AMD EPYC).", "r²SCAN+U single point (46 atoms, 77 k-points, spin-polarised): 87 s on 16 vCPUs (AMD EPYC).", "Together these used 42 vCPU-minutes."]}}